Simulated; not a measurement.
{"series": "Responses to fields and strains: ZrO2 with 4 X on cation sites, in a cell of 32 formula units, with the dopants in quasi-random arrangement 3, stress-free", "what_changes": "the element X", "about": "These values are gathered from the members' own records, and the series may have further members that aren't given here. A pair of members is compared in the methods that have both. The methods disagree on it if two put it in opposite orders, each by more than any stated margin, and it's otherwise too close to tell if one is within that margin. Signs are counted likewise. A percentage is null where the mean size is within the margin. Agreement between methods doesn't show that they're right.", "quantities": [{"quantity": "the tetragonal phase's mean static permittivity", "methods_and_checks": ["DFT, for one domain at 0 K, from structures that the learned potential PET-MAD proposed. Each functional has its own relaxations. Against measurements, the static permittivity of stress-free cells in r²SCAN+rVV10 had errors of −31 to +145% (8 values) in HfO2 and its alloys and −11 to +27% (6 values) in ZrO2 and its alloys."], "members": [{"member": "Si", "note": "In every method the tetragonal cell has distorted with the cell's own period, and only 39 to 50% of the Hf and Zr that could have eight bonds keep them. That can halve its permittivity.", "r²SCAN+rVV10": 28.3, "r²SCAN": 29.1, "PBEsol": 30.3, "LDA": 28.6, "HSE06": 28.3}, {"member": "Ge", "note": "In r²SCAN+rVV10, r²SCAN, PBEsol and HSE06 the tetragonal cell has distorted with the cell's own period, and only 46 to 75% of the Hf and Zr that could have eight bonds keep them. That can halve its permittivity. In r²SCAN+rVV10 the tetragonal cell would deform if it were wholly free, so its permittivity is only that of a held cell. The other methods weren't tested for that.", "PBEsol": 39.7, "LDA": 35.7, "HSE06": 28.0}, {"member": "Ce", "r²SCAN+rVV10": 46.1, "r²SCAN": 54.4, "PBEsol": 47.6, "LDA": 37.3, "HSE06": 50.9}]}, {"quantity": "the monoclinic phase's mean static permittivity", "methods_and_checks": ["DFT, for one domain at 0 K, from structures that the learned potential PET-MAD proposed. Each functional has its own relaxations. Against measurements, the static permittivity of stress-free cells in r²SCAN+rVV10 had errors of −31 to +145% (8 values) in HfO2 and its alloys and −11 to +27% (6 values) in ZrO2 and its alloys."], "members": [{"member": "Si", "note": "In every method the monoclinic cell lies 30 to 37% of the way from the pure phase to the tetragonal phase, so its permittivity can be far from an undistorted one's.", "r²SCAN+rVV10": 20.0, "r²SCAN": 19.9, "PBEsol": 22.2, "LDA": 20.1, "HSE06": 19.1}, {"member": "Ge", "note": "In r²SCAN+rVV10 the monoclinic cell lies 30% of the way from the pure phase to the tetragonal phase, so its permittivity can be far from an undistorted one's.", "r²SCAN+rVV10": 19.8, "r²SCAN": 19.8, "PBEsol": 20.4, "LDA": 19.9, "HSE06": 19.1}, {"member": "Ce", "r²SCAN+rVV10": 21.5, "r²SCAN": 21.8, "PBEsol": 22.2, "LDA": 21.0, "HSE06": 20.8}], "agreement": {"margin": 0.2, "all methods": {"on_each_member's_sign": {"agree": 3, "disagree": 0}, "on_each_pair's_order": {"agree": 1, "disagree": 0, "too_close_to_tell": 2}}, "r²SCAN against r²SCAN+rVV10": {"on_each_member's_sign": {"agree": 3, "disagree": 0}, "on_each_pair's_order": {"agree": 2, "disagree": 0, "too_close_to_tell": 1}, "mean_difference": 0.0667, "mean_absolute_difference_as_percent_of_the_mean_size": 0.7, "mean_absolute_difference_in_changes_between_members_as_percent_of_their_mean_size": 23.5}, "PBEsol against r²SCAN+rVV10": {"on_each_member's_sign": {"agree": 3, "disagree": 0}, "on_each_pair's_order": {"agree": 1, "disagree": 0, "too_close_to_tell": 2}, "mean_difference": 1.17, "mean_absolute_difference_as_percent_of_the_mean_size": 5.7, "mean_absolute_difference_in_changes_between_members_as_percent_of_their_mean_size": 94.1}, "LDA against r²SCAN+rVV10": {"on_each_member's_sign": {"agree": 3, "disagree": 0}, "on_each_pair's_order": {"agree": 2, "disagree": 0, "too_close_to_tell": 1}, "mean_difference": -0.1, "mean_absolute_difference_as_percent_of_the_mean_size": 1.1, "mean_absolute_difference_in_changes_between_members_as_percent_of_their_mean_size": 35.3}, "HSE06 against r²SCAN+rVV10": {"on_each_member's_sign": {"agree": 3, "disagree": 0}, "on_each_pair's_order": {"agree": 2, "disagree": 0, "too_close_to_tell": 1}, "mean_difference": -0.767, "mean_absolute_difference_as_percent_of_the_mean_size": 3.8, "mean_absolute_difference_in_changes_between_members_as_percent_of_their_mean_size": 11.8}}}]}